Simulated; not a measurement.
{"formula": "Ba2FeS3", "space_group": "Pnma", "property": "refractive index and optical absorption", "method": {"name": "r²SCAN+rVV10 by independent particles, moved to HSE06's gap, without excitons, local fields, phonons or spin–orbit coupling", "program": "dft", "known_error": "We have no test on magnets, and in our tests on 54 other crystals with direct gaps over 1.2 eV, it missed the refractive index measured below the gap by 3% on average."}, "notes": ["HSE06 can open a false gap in a magnetic chalcogenide, pnictide or intermetallic compound of V, Cr, Fe, Co or Ni that is really a metal, or make a real gap far too wide: in one of our tests three times the measured one.", "The onsets share the error of HSE06's gap. In our tests on 44 magnetic insulators of 3d metals, HSE06 missed the measured gap, mostly an edge of absorption, by 0.7 eV on average, and was usually too wide.", "The remaining notes are on the crystal's structure and ground state.", "r²SCAN's large moments can open a gap in a chalcogenide or pnictide of Fe, Co or Ni that is really a metal, as FeSe is, though a real gap may also be over twice as wide.", "r²SCAN+rVV10 can choose the wrong magnetic order, or give one to a crystal that really has none.", "r²SCAN puts the magnetic metals Cr, Fe and Co too low in energy beside many of their compounds, so this crystal's energy above the hull may be too high."], "caution": "Some of these results are doubtful; see the notes after them.", "values": {"refractive_index_at_long_wavelengths": 2.22, "electronic_permittivity": 4.94, "refractive_index_at_589_nm": 2.35, "refractive_index_at_589_nm_by_polarisation": {"along a": 2.39, "along b": 2.37, "along c": 2.3}, "birefringence_at_long_wavelengths": 0.054, "birefringence_at_589_nm": 0.087, "abbe_number": null, "onset_of_direct_absorption_at_1_per_μm_eV": 2.47, "onset_above_band_gap_eV": 0.02, "onset_of_direct_absorption_at_10_per_μm_eV": 2.64, "direct_absorption_at_589_nm_per_μm": 0, "efficiency_of_an_ideal_solar_cell_0.5_μm_thick_by_direct_absorption_percent": 12.0}, "structure": {"cell": {"a": 8.638, "b": 4.284, "c": 17.022}, "sites": [["Ba", "4c", 0.0891, 0.25, 0.2093], ["Ba", "4c", 0.2505, 0.25, 0.9527], ["Fe", "4c", 0.1276, 0.25, 0.6338], ["S", "4c", 0.1726, 0.25, 0.7698], ["S", "4c", 0.3648, 0.25, 0.5688], ["S", "4c", 0.4868, 0.25, 0.1054]], "relaxed_in": "r²SCAN+rVV10", "starting_structure": "a calculated one from the Open Quantum Materials Database"}, "ground_state": {"method": "r²SCAN+rVV10", "program": "dft", "energy_above_hull_meV_per_atom": 21, "magnetic_order": "antiferromagnetic"}, "notes_on_the_results": {"notes": ["Every transition is moved up by 1.69 eV, which makes the least direct gap 2.45 eV, as in HSE06. That is also its band gap.", "The transition across r²SCAN+rVV10's least direct gap is forbidden or nearly so: its Kane energy 2|p|²/m is under 0.01 eV. The first transition at that point whose mean Kane energy is 1 eV or more lies 2.89 eV higher.", "The polarisations' onsets lie close together: their spread, from where one reaches 1 per μm to where all do, is 0.04 eV.", "Up to 9 eV, the mean ε₂, smoothed by 0.1 eV, has peaks of 1.3 at 2.7 eV, 0.71 at 3.2 eV and 3.9 at 4.9 eV.", "The mean index rises by 0.2409 from 656 to 486 nm, for an Abbe number of 5.6, which doesn't count, since the crystal absorbs at or near those wavelengths.", "Sunlight (AM1.5G) offers 6.9 mA/cm² above the band gap of 2.45 eV, of which a film 500 nm thick on a mirror, with no reflection at its front, absorbs 6.1. With only the radiative loss of a perfect absorber with that gap, a film's efficiency would be 12.0%. That is as uncertain as the absorption near the edge.", "The shift exceeds the gap that it corrects, so the strength of the absorption near the edge is uncertain. Where that absorption is strong, the index is uncertain too, even at long wavelengths. In a magnet one shift for all transitions is crude, and those within an ion's own shell, which colour many such crystals, are missing. Its magnetic order, with its orbitals, has less symmetry than the given structure, and so adds to any difference between polarisations. Domains, or warmth, would average that part out.", "The order of its spins splits polarisations that the given structure makes alike, so the spread of the onsets is unsure, and the birefringence may owe something to that order.", "The remaining notes are on the crystal's structure and ground state.", "Another structure of this formula, one from the Materials Project in space group Pnma too but with its atoms arranged differently, lies 10 meV per atom below the crystal."]}, "run_times": {"this_property": ["HSE06 single point with band energies (48 atoms, 4 k-points, bands at 7 k-points, spin-polarised): 5.4 min on 32 vCPUs (Intel Xeon).", "r²SCAN+rVV10 single point with independent-particle optics (48 atoms, 36 k-points, 18-point k-mesh for the optics, 561 bands, k·p interpolation between the k-points, spin-polarised): 5.9 min on 16 vCPUs (Intel Xeon).", "r²SCAN+rVV10 single point with independent-particle optics (48 atoms, 36 k-points, 1 k-point for the optics, 192 empty bands, spin-polarised): 4.9 min on 16 vCPUs (AMD EPYC).", "Together these used 5.7 vCPU-hours."]}}